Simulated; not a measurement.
{"formula": "CaZnAl", "space_group": "R-3m", "property": "electric field gradients and quadrupole couplings", "method": {"name": "r²SCAN", "program": "dft", "known_error": "In our tests on 74 crystals, 83 quadrupole couplings of various elements lay typically 10% from the measured ones, and within 25% four times in five, though small ones can be far off."}, "notes": ["The gradients are for atoms at rest. Vzz is the tensor's principal value of largest size. A coupling is the size of eQVzz/h, for the isotope's tabulated quadrupole moment Q (Stone, IAEA, INDC(NDS)-0833, 2021). A site's number counts its element's sites in the structure's order."], "caution": "Some of these results are doubtful; see the notes after them.", "values": {"sites": {"Ca1": {"Vzz_1e21_V_per_m2": 0.85, "asymmetry": 0.0, "isotope": "43Ca", "quadrupole_coupling_size_MHz": 0.84, "highest_NQR_line_MHz": 0.18}, "Ca2": {"Vzz_1e21_V_per_m2": 0.66, "asymmetry": 0.0, "isotope": "43Ca", "quadrupole_coupling_size_MHz": 0.649, "highest_NQR_line_MHz": 0.139}, "Ca3": {"Vzz_1e21_V_per_m2": -0.28, "asymmetry": 0.0, "isotope": "43Ca", "quadrupole_coupling_size_MHz": 0.277, "highest_NQR_line_MHz": 0.059}, "Zn": {"Vzz_1e21_V_per_m2": 1.15, "asymmetry": 0.71, "isotope": "67Zn", "quadrupole_coupling_size_MHz": 3.39, "highest_NQR_line_MHz": 0.941}, "Al1": {"Vzz_1e21_V_per_m2": 0.87, "asymmetry": 0.0, "Vzz_axis": "along c", "isotope": "27Al", "quadrupole_coupling_size_MHz": 3.1, "highest_NQR_line_MHz": 0.93}, "Al2": {"Vzz_1e21_V_per_m2": 0.64, "asymmetry": 0.0, "Vzz_axis": "along c", "isotope": "27Al", "quadrupole_coupling_size_MHz": 2.26, "highest_NQR_line_MHz": 0.678}, "Al3": {"Vzz_1e21_V_per_m2": 1.12, "asymmetry": 0.11, "Vzz_axis": "at 43° to its shortest bond (to Al)", "isotope": "27Al", "quadrupole_coupling_size_MHz": 3.96, "highest_NQR_line_MHz": 1.19}}}, "structure": {"cell": {"a": 5.616, "c": 40.146}, "sites": [["Ca", "6c", 0, 0, 0.2372], ["Ca", "6c", 0, 0, 0.3204], ["Ca", "6c", 0, 0, 0.4569], ["Zn", "18h", 0.1625, 0.8375, 0.6121], ["Al", "3a", 0, 0, 0], ["Al", "6c", 0, 0, 0.1074], ["Al", "9d", 0.5, 0, 0.5]], "relaxed_in": "r²SCAN", "starting_structure": "a calculated one from the Alexandria database"}, "ground_state": {"method": "r²SCAN", "program": "dft", "energy_above_hull_meV_per_atom": 2, "magnetic_order": "none"}, "notes_on_the_results": {"notes": ["By Löwdin's projections, Al1's p orbital along the axis of Vzz holds 1.08 electrons, and the two across it 1.11 each on average; Al2's p orbital along the axis of Vzz holds 0.89 electrons, and the two across it 0.98 each on average; Al3's p orbital along the axis of Vzz holds 0.65 electrons, and the two across it 0.84 each on average. These counts move charge from anions to cations, so they compare only between sites with like neighbours, and to about 0.03 electron. In our tests an imbalance of under 0.2 electron followed the gradient poorly.", "At Ca1, Ca2, Ca3 and Zn, a coarser mesh of k-points may change the gradient by up to a quarter, or by 0.04 × 10²¹ V/m² where it is small."]}, "run_times": {"this_property": ["r²SCAN single point with electric field gradients, 2 runs (18 atoms): 5 s (338 k-points) and 15 s (675 k-points) on 16 vCPUs.", "r²SCAN single point (18 atoms, 338 k-points): 7 s on 16 vCPUs (AMD EPYC).", "Together these used 7.2 vCPU-minutes."]}}